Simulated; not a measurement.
{"formula": "Yb2Ru3Ga10", "space_group": "P4/mbm", "property": "orbital make-up of the electronic states", "method": {"name": "r²SCAN, with Löwdin's projections of the states", "program": "our DFT code", "known_error": "In our tests on 61 crystals, our DFT code and VASP agreed within 0.05 eV on a centre and 1 point on a share nine times in ten, but another choice of orbitals often changes a share by 10 to 60% of itself, and typically moves a centre by 0.1 eV, or by 0.3 for an early metal's d and 0.7 for a metal's p."}, "notes": ["Our DFT code projects the states on free atoms' orbitals, made orthogonal by Löwdin's method, and our own script averages over energy, so counts and shares are approximate.", "A shell's centre is the mean energy of the middle 80% of its filled states, over all its element's atoms, and its marks are the means around their 10% and 90% points. Its count includes its share of the bonds, so a formally empty shell has one too.", "Energies are from the Fermi level, and states are counted down to −12 eV, or −17 for Yb 5d, Ga 4s and Ga 4p. A shell may have gaps between its marks, so its centre is a mean and needn't be a level. Weight in a distant band can pull a mark far out, and the centre too.", "Densities of states are of both spins, and are converged to about 5%, except beside narrow peaks and in dips. Those at the Fermi level are averaged over about 0.1 eV, so beside a steep edge they take in its tail.", "The rest of the states lies in shells that aren't named, such as most elements' outer s, or in no orbital, as between the atoms. Most metals' empty p shells aren't projected on, so their neighbours' counts and shares take in part of that weight.", "The d shell of Yb is wide enough to take in part of the neighbours' states, so its weight in the filled states and at the Fermi level can be too high.", "These states are calculated without spin–orbit coupling, which would split Yb 4f.", "The remaining notes are on the crystal's structure and ground state.", "r²SCAN binds trivalent Yb too weakly, by about 0.6 eV for each Yb atom beyond its usual error, and divalent YbCl₂ by 0.4, in our tests against measurement. It also puts Yb's filled 4f levels too high, which narrows the gap of a compound of divalent Yb or closes it."], "caution": "The crystal's structure or ground state is in some doubt; see the notes after the results.", "structure": {"cell": {"a": 8.807, "c": 6.37}, "sites": [["Yb", "4g", 0.1834, 0.6834, 0], ["Ru", "2a", 0, 0, 0], ["Ru", "4h", 0.1799, 0.6799, 0.5], ["Ga", "4f", 0, 0.5, 0.2883], ["Ga", "16l", 0.0599, 0.2063, 0.2927]], "relaxed_in": "r²SCAN", "starting_structure": "a measured one from the Crystallography Open Database"}, "values": {"filled_shells": {"Yb 5d": {"electrons_per_atom": 2.3, "centre_eV": -3.3, "lower_mark_eV": -8.4, "upper_mark_eV": -0.4}, "Yb 4f": {"electrons_per_atom": 13.6, "centre_eV": -0.65, "lower_mark_eV": -1.1, "upper_mark_eV": -0.3}, "Ru 4d": {"electrons_per_atom": 7.4, "centre_eV": -2.13, "lower_mark_eV": -4.6, "upper_mark_eV": -0.7}, "Ga 4s": {"electrons_per_atom": 0.9, "centre_eV": -6.75, "lower_mark_eV": -9.9, "upper_mark_eV": -2.7}, "Ga 4p": {"electrons_per_atom": 2.0, "centre_eV": -3.49, "lower_mark_eV": -8.2, "upper_mark_eV": -0.7}}, "states_at_the_fermi_level_per_eV_per_atom": 0.71, "mean_states_per_eV_per_atom_in_ranges_from_the_fermi_level": {"−1.5 to 0 eV": 1.8, "−0.3 to 0 eV": 1.09, "0 to 0.3 eV": 0.43, "0 to 1.5 eV": 0.25}, "shares_at_the_fermi_level_percent": {"Yb 4f": 50, "Ga 4p": 20, "Ru 4d": 20, "Yb 5d": 7, "Ga 4s": 2, "the rest": 1}, "states_at_the_fermi_level_per_eV_per_atom_of_its_element": {"Yb 5d": 0.35, "Yb 4f": 2.66, "Ru 4d": 0.71, "Ga 4s": 0.024, "Ga 4p": 0.22}}, "ground_state": {"method": "r²SCAN", "program": "our DFT code", "energy_above_hull_meV_per_atom": 14, "magnetic_order": "antiferromagnetic", "kind_of_order_is_decided_in_this_method": false}, "notes_on_the_results": {"notes": ["Within 1.5 eV of the Fermi level the density of states, per eV and atom and averaged over about 0.1 eV, is highest (3.57) at −0.80 eV. It stays above half of that from −0.93 to −0.28 eV. Within 1.5 eV of the Fermi level it is lowest (0.14) at +0.50 eV.", "The remaining notes are on the crystal's structure and ground state.", "The magnetic order is undecided, since the lowest states are too close to rank with confidence. DFT often gives a metal weak moments that the real one lacks, so this one's may not be real.", "Spin–orbit coupling takes the ground state's density of states at the Fermi level from 0.71 to 1.00 per eV per atom. So large a change may come from a sharp peak, and is then unreliable."]}, "run_times": {"this_property": ["Our DFT code, r²SCAN single point with density of states (60 atoms, 48 k-points, 384-point k-mesh for the density of states, spin-polarised): 12 min on 16 vCPUs (Intel Xeon)."]}}